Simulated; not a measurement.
{"molecule": "InCl2(NHtBu)", "what": "The cross section and rate for the ionisation of (tert-butylamido)dichloroindium by electrons, with its polarisability, in the gas", "formula": "C4H10Cl2InN", "ligands": {"NHtBu": "tert-butylamido"}, "about": "Each species is calculated as one molecule in vacuum, in its lowest form found. Molecules are chosen to fill series, and some have never been made.", "series": ["The ions of MCl2(NHtBu), in the gas", "The ions of In(NHtBu)X2, in the gas", "The ions of InCl2X, in the gas"], "method": {"structure": "The lowest form found of the neutral, a singlet, from starts that the learned potential OrbMol-v2 proposed. It was relaxed in ωB97X-D3(BJ), in PySCF.", "cross_section": "The binary-encounter-Bethe (BEB) model of Kim and Rudd (Phys. Rev. A 50, 3954), a formula with no fitted constant, on the binding and kinetic energies of Hartree–Fock orbitals from PySCF 2.15.1. Those are in def2-TZVP. The level with the largest share (98%) of the orbital that ωB97X-D3(BJ)'s ion lacks is moved to ωB97M-V's vertical ionisation energy, as is any that lies above that, and the others keep Hartree–Fock's energies, which are often too deep. The rates depend strongly on those levels, so they're rougher than the peak. It's the total over all the ions that a collision gives, but leaves out excitation followed by autoionisation. Orbitals of like energies are listed together. Atoms beyond Ne have that basis uncontracted, and SBKJC core potentials, after Huo and Kim (Chem. Phys. Lett. 319, 576). Ionisation from those cores is left out.", "on_G₀W₀'s_levels": "The same sum, on ωB97X-D3(BJ)'s orbitals in that basis, with their binding energies from PySCF's G₀W₀ (density-fitted, by analytic continuation), and with no level moved. Each estimates a band of the photoelectron spectrum, without spin–orbit coupling, though beyond about 20 eV a real band often breaks up into satellites. Levels that DFT puts deeper than 40 eV only keep DFT's energies, and are marked so. A level's make-up is Löwdin's, in the free atoms' orbitals.", "dipole_and_polarisability": "ωB97M-V without its VV10 term, in PySCF, with all electrons in x2c-TZVPPall and diffuse functions. The polarisability is the electronic part alone, from the dipole in small static fields."}, "checks_against_measurements": ["On 13 measured peak cross sections of main-group molecules (etchants, CO2 and halides of Si, Ga, Ge and Sn), BEB on Hartree–Fock's levels is off by a mean of 1.54 Å² (20.6%), and it misses the limits that were set beforehand (20% in values, 50% in their differences, and 85% of those with the right sign). Its mean signed error is -9.8%, and its largest is 3.71 Å². Its differences between related molecules are 38% off, and 10 of the 11 that are clearly not zero have the right sign. On those 13, BEB on G₀W₀'s levels is off by 22.7%, and misses the limits too. On 7 more (alcohols, oxides of nitrogen and C2H2), which are too few to judge, the two are off by 12.5% and 20.6%, or 16.1% and 19.5% with a rough value for SiMe4.", "The rates, and the cross sections away from the peak, aren't checked.", "On 240 measured photoelectron bands up to 20 eV, of 50 small closed-shell molecules with no metal (matched in order), G₀W₀ is off by a mean of 0.24 eV (1.6%) and at most 1.0 eV, which passes the limit of 3% that was set beforehand. On 58 measured first bands of closed shells, many with heavy atoms, G₀W₀ is off by a mean of 0.15 eV (1.3%) and at most 0.5 eV, which passes the limit of 3% that was set beforehand. Radicals' aren't checked.", "On 16 measured polarisabilities (of hydrides, halides, three metallocenes and OsO4), ωB97M-V is off by a mean of 0.31 Å³ (3.6%), which passes the limit of 6% that was set beforehand, as do its trends. It had no case like this one, so this counts as unchecked."], "vertical_ionisation_energy_eV": {"ωB97M-V": 9.03, "PBE0-D3(BJ)": 8.84, "r²SCAN-D4": 8.75, "B2GP-PLYP-D3(BJ)": 9.05}, "Hartree–Fock_orbitals_[binding_eV,kinetic_eV,electrons]": [[10.4, 43.0, 2, "moved to the ionisation energy"], [12.0, 34.7, 2], [12.2, 24.3, 4], [12.7, 22.3, 2], [13.0, 28.6, 4], [13.5, 32.4, 4], [14.3, 28.3, 2], [14.4, 32.4, 2], [15.1, 26.1, 4], [15.8, 27.2, 2], [16.9, 27.5, 4], [17.8, 30.1, 2], [20.7, 37.6, 2], [25.7, 34.9, 4], [27.7, 60.9, 4], [28.3, 60.5, 2], [29.3, 122.4, 4], [29.5, 95.3, 2], [30.3, 75.6, 4], [32.6, 48.3, 2], [98.7, 89.6, 6], [146.0, 59.7, 2], [305.8, 435.9, 8], [423.2, 601.9, 2]], "BEB_cross_section_Å²": {"10 eV": 0.135, "12 eV": 0.423, "15 eV": 2.34, "20 eV": 7.24, "30 eV": 14.2, "50 eV": 20.4, "70 eV": 21.8, "100 eV": 21.4, "200 eV": 17.2, "500 eV": 10.3, "1000 eV": 6.26}, "its_peak": {"eV": 76, "Å²": 21.9}, "BEB_rate_coefficient_for_Maxwellian_electrons_m³_per_s": {"kT = 2 eV": {"value": 3.9e-16, "with_the_methods'_highest_and_lowest_ionisation_energies": [3.9e-16, 4.3e-16]}, "kT = 3 eV": {"value": 3.5e-15, "with_the_methods'_highest_and_lowest_ionisation_energies": [3.5e-15, 3.7e-15]}, "kT = 5 eV": {"value": 2.5e-14, "with_the_methods'_highest_and_lowest_ionisation_energies": [2.5e-14, 2.6e-14]}, "kT = 10 eV": {"value": 1.4e-13, "with_the_methods'_highest_and_lowest_ionisation_energies": [1.4e-13, 1.4e-13]}}, "on_G₀W₀'s_levels": {"G₀W₀_levels_[binding_eV,kinetic_eV,electrons,make-up]": [[9.3, 44.1, 2, "72% N 2p"], [11.2, 34.8, 2, "59% Cl 3p"], [11.5, 24.7, 4, "98% Cl 3p"], [11.9, 22.6, 2, "88% Cl 3p"], [12.2, 30.1, 4, "54% Cl 3p, 25% C 2p"], [12.5, 33.7, 2, "61% C 2p, 25% H 1s"], [12.8, 31.3, 2, "32% Cl 3p, 31% C 2p"], [13.5, 28.9, 2, "56% C 2p, 41% H 1s"], [13.5, 33.5, 2, "47% C 2p, 34% H 1s"], [14.2, 27.4, 4, "47% C 2p, 28% H 1s"], [14.9, 26.5, 2, "38% C 2p, 20% H 1s"], [15.7, 28.2, 4, "56% C 2p, 22% H 1s"], [16.4, 30.6, 2, "42% C 2p, 24% N 2p"], [18.7, 38.9, 2, "26% H 1s, 24% C 2p"], [22.7, 35.9, 4, "47% C 2s, 32% H 1s"], [23.9, 70.5, 4, "40% In 4d, 23% Cl 3s"], [24.4, 76.9, 2, "54% In 4d, 37% Cl 3s"], [25.6, 87.0, 2, "61% In 4d"], [25.6, 120.9, 4, "100% In 4d"], [25.9, 58.8, 2, "46% Cl 3s, 45% In 4d"], [25.9, 61.1, 2, "47% In 4d, 45% Cl 3s"], [27.8, 47.8, 2, "35% N 2s, 29% C 2s"], [86.3, 89.8, 6, "100% In 4p", "DFT's"], [129.4, 60.4, 2, "99% In 4s", "DFT's"], [279.9, 435.5, 8, "99% C 1s", "DFT's"], [392.2, 601.4, 2, "100% N 1s", "DFT's"]], "BEB_cross_section_Å²": {"10 eV": 0.0852, "12 eV": 0.546, "15 eV": 3.29, "20 eV": 8.92, "30 eV": 16.7, "50 eV": 23.2, "70 eV": 24.6, "100 eV": 23.9, "200 eV": 19.1, "500 eV": 11.3, "1000 eV": 6.87}, "its_peak": {"eV": 74, "Å²": 24.6}, "BEB_rate_coefficient_for_Maxwellian_electrons_m³_per_s": {"kT = 2 eV": 4.9e-16, "kT = 3 eV": 4.4e-15, "kT = 5 eV": 3.1e-14, "kT = 10 eV": 1.7e-13}, "agreement": "Its first level, at 9.32 eV, is 3% above ωB97M-V's vertical ionisation energy. Its peak is 12% above that on Hartree–Fock's levels, and its rate at kT = 3 eV is 27% above theirs."}, "in_ωB97M-V": {"dipole_moment_D": 3.58, "mean_polarisability_Å³": 18.2}, "atoms_in_ωB97X-D3(BJ)_Å": "In 0.000 0.000 0.000; Cl 0.752 1.731 1.319; Cl -2.297 -0.125 -0.179; C 2.873 -0.047 -1.969; C 2.554 -1.267 -1.090; C 3.048 -2.547 -1.775; C 3.228 -1.114 0.277; N 1.103 -1.408 -0.873; H 3.955 0.045 -2.161; H 2.544 0.883 -1.473; H 2.357 -0.123 -2.939; H 2.565 -2.676 -2.758; H 2.816 -3.428 -1.157; H 4.136 -2.510 -1.937; H 3.011 -1.987 0.911; H 2.873 -0.209 0.797; H 4.320 -1.021 0.168; H 0.636 -1.865 -1.645", "run_times": ["ωB97X-D3(BJ) relaxations of a neutral species, with its vibrations, and its single points in four functionals and with spin–orbit coupling, and its ions at that structure, its Hartree–Fock orbitals and its dipole in small fields, in PySCF (18 atoms): 941 s on 8 vCPUs (Intel Xeon).", "ωB97X-D3(BJ) single points of a neutral and its cation, with the neutral's Hartree–Fock orbitals and G0W0 levels, in PySCF (18 atoms): 221 s on 8 vCPUs (AMD EPYC)."]}